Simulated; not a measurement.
{"subject": "A step of wet etching: the Ga–P bond of Ga(OH)₂(H₂O)–PH₂, attacked in water by OH⁻, with 2 further water molecules", "context": "The cluster is a free molecule that stands for one site of GaP, with no lattice to hold it. A metal starts with at most four neighbours here, fewer than it has in many solids, and so may react far more easily than its film. Its levels include its uptake of water, which is taken to be fast, so they aren't like for like with a nonmetal's. It can take up only the case's own few waters, which it shares with any second metal, so it may still have too few. The etchant is met in TMAH, KOH and ammonia baths. Clusters and etchants are crossed systematically, so this needn't be a workable etch, and one step's rate isn't a film's etch rate.", "cluster_smiles": "[OH][Ga:1]([OH])(<-[OH2])[PH2:2]", "etchant_smiles": "[OH-:3]", "numbered_atoms": "1 is the centre, 2 leaves it, and 3 or an atom like it attacks. Protons on N, O, S and halogens are free to move, so the names are of the starting forms.", "total_charge": -1, "method": {"search": "A learned potential (OrbMol-v2), with a correction for the solvent that we fitted to DFT, searched at random for the complexes, intermediates and saddles, with protons passing directly or by way of the other molecules. It kept only paths on which the named etchant breaks the named bond, though a water may bind the centre too, and which leave the cluster's other bonds whole. So an attack by another of the molecules, on another bond or on a capping group may be faster. Most of that search ran on a quicker network that we taught to copy the potential, which then refined the lowest. A second search tried more of the waters on each metal, and other ways of sharing them and their protons, at the minima and saddles of the likelier paths, and a third did so again at those that then seemed to decide the barrier. DFT converged those that seemed clearly lower, and ωB97M-V chose among them. B3LYP-D4 binds each of a metal's ligands about 10 kJ/mol more weakly than ωB97M-V. That, and its liking for H₃O⁺, were then allowed for in choosing those forms, the paths and the side wells. All structures are closed shells, so no path by way of radicals, or of the solid's own electrons and holes, was searched.", "structures_and_vibrations": "B3LYP-D4 in PySCF, in a C-PCM continuum of water with SMD's radii (but at least 2 Å for metals), then converged the lowest candidates, followed each saddle downhill to both its ends by relaxations in short steps, and gave the vibrations, by differences of its forces. Its basis is def2-SVP on H to F, and def2-TZVP on heavier atoms without the main groups' f functions, with diffuse functions on N, chalcogens and halogens. Every structure, vibration and energy here is from DFT or beyond. ", "energies": "Final energies are single points by PySCF, in the def2-TZVPD basis with density fitting, in SMD's continuum of water at 25 °C, with SMD18's radii for Br and I and at least 2 Å for each metal. Elements past Kr have def2's scalar-relativistic core potentials, and there is no other relativity, no spin–orbit coupling and no counterpoise correction. The second continuum is C-PCM, with 1.2 times the van der Waals radii (1.32 Å for H, and at least 2.4 Å for metals) and no surface tensions. The values in a vacuum are on the same structures. There most ions with two or more negative charges don't bind their last electrons, which only the basis holds in. CCSD(T) is a composite estimate of its basis limit in a vacuum, with ωB97M-V's solvation energy added: Hartree–Fock in quadruple zeta, MP2's correlation extrapolated from triple and quadruple zeta (both by PySCF), and Psi4's DLPNO-CCSD(T) less its local MP2 in triple zeta, with its normal cut-offs, but for a tight one on pairs and looser ones on triples. The bases are jun-cc-pV(n+d)Z for H, B to F and Al to Cl, cc-pwCVnZ for the d block, and aug-cc-pwCVnZ less its highest diffuse shell for the heavier p block, with core potentials from Cu on. The d block's outer cores and the heavier p block's d shells are correlated, and other cores are frozen. On 14 small reactions of ours, the local approximation was 0.014 eV (0.6% of their mean size) from canonical CCSD(T) on average, and at most 0.04 eV (3%), and bound every complex a little too weakly.", "charges_and_bond_orders": "Charges, Wiberg's bond orders (both in intrinsic atomic orbitals) and frontier levels are ωB97M-V's in SMD. Atoms are numbered by their lines in that point's own structure, and angles are in degrees.", "free_energies": "A free energy adds to each method's energy the zero-point and thermal terms of a rigid rotor and harmonic oscillator, with Grimme's free-rotor entropy for soft modes, at 1 mol/L. Each state is the lowest arrangement that was found for it, with no symmetry number or entropy of conformers, so values are for one bond. Changes of conformer and of hydrogen bonds, the moves of protons away from an intermediate's centre or within the reactants' and products' complexes, and a metal's uptake of water are all taken to be fast.", "barriers_and_rates": "The barrier is the largest rise in free energy along the path, from the separate reactants, their complex, or any intermediate that is reached before that rise's top. B3LYP-D4, with estimated thermal terms, judges which minima off the path are so reached. But where such a minimum seemed deep enough to raise the barrier, and its way in lay within about 30 kJ/mol of that top, ωB97M-V at 25 °C settles it for all methods. Every method's barrier is along the path that is lowest by ωB97M-V, which needn't be its own lowest. Rates are Eyring's, with no tunnelling or recrossing. The continuum is that of pure water at 25 °C at every temperature, which is a rough stand-in for a hot or concentrated bath, and its own entropy is counted in the energy. Bringing molecules together costs a gas's entropy here, so a barrier from the separate reactants probably grows too fast with temperature, by roughly 15 kJ/mol in 100 K, and these rates give no reliable activation energy."}, "known_errors": "These calculations missed their check against measurements, in every method. On 31 measured rates of molecules in water, ωB97M-V's barriers are 13 kJ/mol (17%) off on average, which is over a hundredfold in rate. It orders 49 of 53 clearly different pairs of molecules' rates rightly, but its differences are about as far off as the measured ones are large. Against 19 etch rates of Si, Ge and their compounds, each taken as one site's barrier, it's 27 kJ/mol (30%) off, and orders only 16 of 21 clear pairs rightly, so it doesn't predict selectivities. Its 22 activation energies are 30 kJ/mol (51%) too low on average. No molecule tested an oxidation, fluoride's attack on Si, or any bond of Si or Ge but Si–O, and nothing tested HfO₂, ZrO₂, a low-k film or any III–V compound but AlN. For metals, ωB97M-V's barriers are 15 kJ/mol (29%) too low on average for eight exchanges on dissolved Al and Ga. Against nine etch rates of metals' oxides they are 44 (54%) too low, and order only 8 of 14 clear pairs rightly. Water's own path also runs in such a bath, so a barrier above water's doesn't mean that this etchant slows the step. In our own tests, three new searches in place of the one, with an earlier and less thorough way of following them up, moved 102 barriers by 4 kJ/mol (6%) on average, 13 of them by over 10, and by at most 26. Converging and vibrating the structures again in a triple-zeta basis on every atom moved 21 smaller cases' barriers by 1.2 kJ/mol (1.4%) on average, and by at most 4. The forces leave out the grid's response. Adding it, on a finer grid, moved 34 structures' free energies by 0.3 kJ/mol on average (0.4% of a typical barrier), and by at most 3.", "separate_reactants": {"about": "The zero of every level is the cluster alone at 1 mol/L, and the etchant together with its waters at 1 mol/L, each in the continuum. Its metal has taken up no more water there, so the other levels include any that it then binds.", "cluster": {"centre": "Ga2", "centre's_charge": 1.12, "centre's_neighbours": [{"atoms": "Ga2–P5", "group": "PH₂, which leaves", "length_ang": 2.334, "bond_order": 0.93, "charge": -0.23}, {"atoms": "Ga2–O1", "group": "OH", "length_ang": 1.851, "bond_order": 0.69, "charge": -0.94, "hydrogen_bonds_accepted": 0, "angle_from_the_leaving_atom": 122}, {"atoms": "Ga2–O3", "group": "OH", "length_ang": 1.849, "bond_order": 0.69, "charge": -0.94, "hydrogen_bonds_accepted": 0, "angle_from_the_leaving_atom": 123}, {"atoms": "Ga2–O4", "group": "OH₂", "length_ang": 2.085, "bond_order": 0.33, "charge": -0.68, "hydrogen_bonds_accepted": 0, "angle_from_the_leaving_atom": 106}], "highest_filled_eV": -9.185, "lowest_empty_eV": 0.52}, "etchant_with_its_waters": {"molecules": "OH⁻ + 2 H₂O", "highest_filled_eV": -9.597}}, "mechanism": "hydrolysis, in which the metal's uptake of water isn't counted as a step of its own", "lowest_path_found": [{"point": "the reactants' complex", "molecules": "GaH₅PO₃⁻ + 3 H₂O", "free_energy_at_25_C_kJ_per_mol": {"ωB97M-V": -62.8, "PBE0-D3(BJ)": -65.0, "r²SCAN-D4": -67.5, "LC-ωPBE-D3(BJ)": -60.0, "CCSD(T)": -65.3, "ωB97M-V in C-PCM": -87.0}, "energy_without_thermal_terms_by_ωB97M-V_kJ_per_mol": -129.2, "centre": "Ga2", "centre's_charge": 1.09, "centre's_neighbours": [{"atoms": "Ga2–P5", "group": "PH₂, which leaves", "length_ang": 2.359, "bond_order": 0.89, "charge": -0.27}, {"atoms": "Ga2–O1", "group": "OH", "length_ang": 1.887, "bond_order": 0.6, "charge": -0.91, "hydrogen_bonds_accepted": 1, "angle_from_the_leaving_atom": 114}, {"atoms": "Ga2–O3", "group": "OH", "length_ang": 1.889, "bond_order": 0.6, "charge": -0.91, "hydrogen_bonds_accepted": 1, "angle_from_the_leaving_atom": 117}, {"atoms": "Ga2–O4", "group": "OH", "length_ang": 1.89, "bond_order": 0.6, "charge": -0.9, "hydrogen_bonds_accepted": 1, "angle_from_the_leaving_atom": 113}]}, {"point": "saddle 1", "what": "Between the two ends of its descents, Ga2–O3 forms and Ga2–P5 breaks.", "unstable_mode_per_cm": "114i", "that_mode_mostly_changes": ["Ga2–P5"], "free_energy_at_25_C_kJ_per_mol": {"ωB97M-V": 31.4, "PBE0-D3(BJ)": 31.1, "r²SCAN-D4": 25.6, "LC-ωPBE-D3(BJ)": 39.5, "CCSD(T)": 35.2, "ωB97M-V in C-PCM": 10.3}, "energy_without_thermal_terms_by_ωB97M-V_kJ_per_mol": -32.9, "centre": "Ga2", "centre's_charge": 1.27, "centre's_neighbours": [{"atoms": "Ga2–P5", "group": "PH₂, which leaves", "length_ang": 3.252, "bond_order": 0.25, "charge": -0.65}, {"atoms": "Ga2–O1", "group": "OH", "length_ang": 1.85, "bond_order": 0.68, "charge": -0.95, "hydrogen_bonds_accepted": 0, "angle_from_the_leaving_atom": 80}, {"atoms": "Ga2–O3", "group": "OH₂", "length_ang": 1.995, "bond_order": 0.39, "charge": -0.72, "hydrogen_bonds_accepted": 0, "angle_from_the_leaving_atom": 72}, {"atoms": "Ga2–O4", "group": "OH", "length_ang": 1.85, "bond_order": 0.68, "charge": -0.95, "hydrogen_bonds_accepted": 0, "angle_from_the_leaving_atom": 82}, {"atoms": "Ga2–O7", "group": "OH", "length_ang": 1.878, "bond_order": 0.6, "charge": -0.9, "hydrogen_bonds_accepted": 1, "angle_from_the_leaving_atom": 172}]}, {"point": "intermediate 1", "what": "an intermediate with the bond broken, and no new group other than water on the metal", "molecules": "GaH₅O₄ + H₂P⁻ + 2 H₂O", "free_energy_at_25_C_kJ_per_mol": {"ωB97M-V": 10.8, "PBE0-D3(BJ)": 7.1, "r²SCAN-D4": 0.9, "LC-ωPBE-D3(BJ)": 14.7, "CCSD(T)": 10.9, "ωB97M-V in C-PCM": -9.8}, "energy_without_thermal_terms_by_ωB97M-V_kJ_per_mol": -43.6, "centre": "Ga2", "centre's_charge": 1.36, "centre's_neighbours": [{"atoms": "Ga2–P5", "group": "PH₂, which leaves", "length_ang": 4.013, "bond_order": 0.03, "charge": -0.65}, {"atoms": "Ga2–O1", "group": "OH", "length_ang": 1.838, "bond_order": 0.7, "charge": -0.94, "hydrogen_bonds_accepted": 0, "angle_from_the_leaving_atom": 157}, {"atoms": "Ga2–O3", "group": "OH", "length_ang": 1.86, "bond_order": 0.62, "charge": -0.9, "hydrogen_bonds_accepted": 1, "angle_from_the_leaving_atom": 90}, {"atoms": "Ga2–O4", "group": "OH₂", "length_ang": 1.948, "bond_order": 0.44, "charge": -0.74, "hydrogen_bonds_accepted": 0, "angle_from_the_leaving_atom": 49}, {"atoms": "Ga2–O6", "group": "OH", "length_ang": 1.845, "bond_order": 0.69, "charge": -0.95, "hydrogen_bonds_accepted": 0, "angle_from_the_leaving_atom": 73}]}, {"point": "saddle 2", "what": "Between the two ends of its descents, H11 moves from O4 to P5.", "unstable_mode_per_cm": "860i", "that_mode_mostly_changes": ["P5–H11", "O4–H11"], "free_energy_at_25_C_kJ_per_mol": {"ωB97M-V": 10.8, "PBE0-D3(BJ)": 5.5, "r²SCAN-D4": -3.8, "LC-ωPBE-D3(BJ)": 13.0, "CCSD(T)": 11.2, "ωB97M-V in C-PCM": -10.7}, "energy_without_thermal_terms_by_ωB97M-V_kJ_per_mol": -38.4, "centre": "Ga2", "centre's_charge": 1.35, "centre's_neighbours": [{"atoms": "Ga2–P5", "group": "PH₂, which leaves", "length_ang": 4.007, "bond_order": 0, "charge": -0.54}, {"atoms": "Ga2–O1", "group": "OH", "length_ang": 1.864, "bond_order": 0.61, "charge": -0.9, "hydrogen_bonds_accepted": 1, "angle_from_the_leaving_atom": 91}, {"atoms": "Ga2–O3", "group": "OH", "length_ang": 1.843, "bond_order": 0.7, "charge": -0.94, "hydrogen_bonds_accepted": 0, "angle_from_the_leaving_atom": 156}, {"atoms": "Ga2–O4", "group": "OH₂", "length_ang": 1.924, "bond_order": 0.48, "charge": -0.78, "hydrogen_bonds_accepted": 0, "angle_from_the_leaving_atom": 46}, {"atoms": "Ga2–O6", "group": "OH", "length_ang": 1.849, "bond_order": 0.68, "charge": -0.95, "hydrogen_bonds_accepted": 0, "angle_from_the_leaving_atom": 76}], "other_changing_bonds": [{"atoms": "O4–H11", "length_ang": 1.16, "bond_order": 0.47}, {"atoms": "P5–H11", "length_ang": 1.842, "bond_order": 0.43}]}, {"point": "the products' complex", "molecules": "GaH₄O₄⁻ + H₃P + 2 H₂O", "free_energy_at_25_C_kJ_per_mol": {"ωB97M-V": -68.0, "PBE0-D3(BJ)": -57.2, "r²SCAN-D4": -65.6, "LC-ωPBE-D3(BJ)": -65.0, "CCSD(T)": -69.8, "ωB97M-V in C-PCM": -83.0}, "energy_without_thermal_terms_by_ωB97M-V_kJ_per_mol": -120.2, "centre": "Ga2", "centre's_charge": 1.32, "centre's_neighbours": [{"atoms": "Ga2–P5", "group": "PH₃, which leaves", "length_ang": 3.979, "bond_order": 0, "charge": 0.04}, {"atoms": "Ga2–O1", "group": "OH", "length_ang": 1.858, "bond_order": 0.66, "charge": -0.96, "hydrogen_bonds_accepted": 0}, {"atoms": "Ga2–O3", "group": "OH", "length_ang": 1.877, "bond_order": 0.59, "charge": -0.91, "hydrogen_bonds_accepted": 1}, {"atoms": "Ga2–O4", "group": "OH", "length_ang": 1.859, "bond_order": 0.67, "charge": -0.95, "hydrogen_bonds_accepted": 0}, {"atoms": "Ga2–O6", "group": "OH", "length_ang": 1.875, "bond_order": 0.6, "charge": -0.92, "hydrogen_bonds_accepted": 1}]}], "barrier": {"at_25_C_kJ_per_mol": {"ωB97M-V": 94.2, "PBE0-D3(BJ)": 96.1, "r²SCAN-D4": 93.1, "LC-ωPBE-D3(BJ)": 99.5, "CCSD(T)": 100.5, "ωB97M-V in C-PCM": 97.3}, "range_over_the_methods_kJ_per_mol": 7.4, "that_range_as_percent_of_ωB97M-V's_barrier": 8, "by_ωB97M-V_it_runs": "from the reactants' complex to saddle 1", "its_parts_by_ωB97M-V_kJ_per_mol": {"energy_in_a_vacuum": 104.4, "the_continuum": -8.1, "zero_point_energy": -4.2, "thermal_enthalpy": -1.4, "minus_T_times_entropy": 3.5}, "the_same_rise_by_the_structures'_B3LYP-D4_kJ_per_mol": 111.6}, "rates": [{"celsius": 25, "barrier_by_ωB97M-V_kJ_per_mol": 94.2, "log10_of_the_rate_per_second_with_1_mol_per_L_of_etchant": {"ωB97M-V": -3.7, "PBE0-D3(BJ)": -4.0, "r²SCAN-D4": -3.5, "LC-ωPBE-D3(BJ)": -4.6, "CCSD(T)": -4.8, "ωB97M-V in C-PCM": -4.3}}, {"celsius": 80, "barrier_by_ωB97M-V_kJ_per_mol": 94.6, "log10_of_the_rate_per_second_with_1_mol_per_L_of_etchant": {"ωB97M-V": -1.1, "PBE0-D3(BJ)": -1.4, "r²SCAN-D4": -1.0, "LC-ωPBE-D3(BJ)": -1.9, "CCSD(T)": -2.1, "ωB97M-V in C-PCM": -1.6}}], "another_path": {"mechanism": "hydrolysis, in which the metal's uptake of water isn't counted as a step of its own", "points": ["the reactants' complex", {"point": "saddle 3", "what": "Between the two ends of its descents, H17 moves from O7 to P5.", "unstable_mode_per_cm": "270i", "that_mode_mostly_changes": ["O7–H17"], "free_energy_at_25_C_kJ_per_mol": {"ωB97M-V": 45.5, "PBE0-D3(BJ)": 33.2, "r²SCAN-D4": 26.7, "LC-ωPBE-D3(BJ)": 34.0, "CCSD(T)": 43.5, "ωB97M-V in C-PCM": 31.4}, "energy_without_thermal_terms_by_ωB97M-V_kJ_per_mol": -8.4, "centre": "Ga2", "centre's_charge": 1.18, "centre's_neighbours": [{"atoms": "Ga2–P5", "group": "PH₃, which leaves", "length_ang": 2.405, "bond_order": 0.67, "charge": 0.14}, {"atoms": "Ga2–O1", "group": "OH", "length_ang": 1.855, "bond_order": 0.68, "charge": -0.94, "hydrogen_bonds_accepted": 0, "angle_from_the_leaving_atom": 114}, {"atoms": "Ga2–O3", "group": "OH", "length_ang": 1.847, "bond_order": 0.69, "charge": -0.97, "hydrogen_bonds_accepted": 0, "angle_from_the_leaving_atom": 108}, {"atoms": "Ga2–O4", "group": "OH", "length_ang": 1.869, "bond_order": 0.62, "charge": -0.92, "hydrogen_bonds_accepted": 1, "angle_from_the_leaving_atom": 106}], "other_changing_bonds": [{"atoms": "P5–H17", "length_ang": 1.495, "bond_order": 0.8}, {"atoms": "O7–H17", "length_ang": 1.592, "bond_order": 0.17}]}, {"point": "intermediate 2", "what": "an intermediate with the bond whole, and no new group other than water on the metal", "molecules": "GaH₆PO₃ + OH⁻ + 2 H₂O", "free_energy_at_25_C_kJ_per_mol": {"ωB97M-V": 28.4, "PBE0-D3(BJ)": 23.9, "r²SCAN-D4": 16.2, "LC-ωPBE-D3(BJ)": 18.6, "CCSD(T)": 27.9, "ωB97M-V in C-PCM": 18.3}, "energy_without_thermal_terms_by_ωB97M-V_kJ_per_mol": -25.0, "centre": "Ga2", "centre's_charge": 1.2, "centre's_neighbours": [{"atoms": "Ga2–P5", "group": "PH₃, which leaves", "length_ang": 2.482, "bond_order": 0.56, "charge": 0.26}, {"atoms": "Ga2–O1", "group": "OH", "length_ang": 1.835, "bond_order": 0.71, "charge": -0.99, "hydrogen_bonds_accepted": 0, "angle_from_the_leaving_atom": 106}, {"atoms": "Ga2–O3", "group": "OH", "length_ang": 1.848, "bond_order": 0.69, "charge": -0.94, "hydrogen_bonds_accepted": 0, "angle_from_the_leaving_atom": 106}, {"atoms": "Ga2–O4", "group": "OH", "length_ang": 1.843, "bond_order": 0.69, "charge": -0.97, "hydrogen_bonds_accepted": 0, "angle_from_the_leaving_atom": 103}]}, {"point": "saddle 4", "what": "Between the two ends of its descents, Ga2–O6 forms, Ga2–P5 breaks and H15 moves from O6 to O8.", "unstable_mode_per_cm": "65i", "that_mode_mostly_changes": ["Ga2–O6"], "free_energy_at_25_C_kJ_per_mol": {"ωB97M-V": 37.0, "PBE0-D3(BJ)": 39.0, "r²SCAN-D4": 27.2, "LC-ωPBE-D3(BJ)": 32.9, "CCSD(T)": 40.8, "ωB97M-V in C-PCM": 24.5}, "energy_without_thermal_terms_by_ωB97M-V_kJ_per_mol": -21.3, "centre": "Ga2", "centre's_charge": 1.16, "centre's_neighbours": [{"atoms": "Ga2–P5", "group": "PH₃, which leaves", "length_ang": 2.502, "bond_order": 0.56, "charge": 0.28}, {"atoms": "Ga2–O1", "group": "OH", "length_ang": 1.84, "bond_order": 0.71, "charge": -0.98, "hydrogen_bonds_accepted": 0, "angle_from_the_leaving_atom": 99}, {"atoms": "Ga2–O3", "group": "OH", "length_ang": 1.844, "bond_order": 0.68, "charge": -0.97, "hydrogen_bonds_accepted": 0, "angle_from_the_leaving_atom": 102}, {"atoms": "Ga2–O4", "group": "OH", "length_ang": 1.856, "bond_order": 0.67, "charge": -0.95, "hydrogen_bonds_accepted": 0, "angle_from_the_leaving_atom": 95}, {"atoms": "Ga2–O6", "group": "OH₂", "length_ang": 2.896, "bond_order": 0.1, "charge": -0.83, "hydrogen_bonds_accepted": 0, "angle_from_the_leaving_atom": 174}]}, "the products' complex"], "barrier_at_25_C_kJ_per_mol": {"ωB97M-V": 108.3, "PBE0-D3(BJ)": 104.0, "r²SCAN-D4": 94.7, "LC-ωPBE-D3(BJ)": 94.0, "CCSD(T)": 108.8, "ωB97M-V in C-PCM": 118.4}}, "net_reaction": {"about": "That bond's reaction with the neutral reagent, between separate molecules in the continuum with no explicit water, each at 1 mol/L but for water, which is pure. Against eight measured equilibria, ωB97M-V's net reactions are 28 kJ/mol (109%) too favourable for the four in which HF replaces a borate's OH, and 6 (47%) off on average for the rest.", "smiles": "O + [OH][Ga]([OH])(<-[OH2])[PH2] >> P + [OH][Ga]([OH])([OH])<-[OH2]", "free_energy_at_25_C_kJ_per_mol": {"ωB97M-V": -19.5, "PBE0-D3(BJ)": -9.1, "r²SCAN-D4": -17.5, "LC-ωPBE-D3(BJ)": -17.4, "CCSD(T)": -17.9, "ωB97M-V in C-PCM": -21.0}, "energy_without_thermal_terms_by_ωB97M-V_kJ_per_mol": -0.2}, "other_saddles_or_held_points": {"about": "These are the structures' own B3LYP-D4 energies, with no thermal terms, above the reactants' complex. None is on the paths above.", "list": [{"between": ["the reactants' complex", "the products' complex"], "is_a_saddle": true, "energy_kJ_per_mol": 132.5, "changing_bonds_ang": ["Ga–P 3.15", "Ga–O 2.03"]}]}, "starts_in_the_search": 8785, "series": ["Ga(OH)₂(H₂O) bound to an element of group V, in which what changes is the group that leaves", "M(OH)₂(H₂O)–PH₂, in which what changes is the element M", "Ga(OH)₂(H₂O)–PH₂ with each etchant"], "structures_ang": {"the separate cluster": ["O -1.151 -0.376 1.801", "Ga -0.416 0.372 0.276", "O -0.012 2.095 0.812", "O 1.518 -0.405 0.326", "P -1.247 -0.120 -1.848", "H -1.547 -1.241 1.620", "H 0.282 2.644 0.070", "H 1.588 -1.322 0.006", "H 1.930 -0.399 1.209", "H -0.044 0.250 -2.509", "H -0.902 -1.498 -1.764"], "the reactants' complex": ["O 0.966 -0.959 -1.466", "Ga -0.569 -1.113 -0.379", "O 0.086 -0.902 1.381", "O -1.511 0.495 -0.693", "P -1.857 -3.042 -0.810", "O 1.144 1.554 1.765", "O -0.720 2.886 0.151", "O 2.680 0.965 -0.547", "H 1.426 -1.807 -1.545", "H 0.510 2.125 1.276", "H -1.024 2.009 -0.224", "H -1.989 0.480 -1.535", "H -0.858 -3.951 -0.361", "H -2.537 -3.010 0.439", "H -0.570 -1.180 2.036", "H -0.241 3.316 -0.574", "H 0.739 0.648 1.697", "H 2.084 0.256 -0.902", "H 2.241 1.230 0.291"], "saddle 1": ["O 1.241 -2.501 1.075", "Ga 0.700 -1.014 0.117", "O -0.911 -0.187 0.954", "O 1.820 0.252 -0.635", "P 1.650 0.422 2.876", "O -1.999 1.553 -0.655", "O -0.070 -1.712 -1.446", "O -1.364 0.130 -2.851", "H 1.571 -2.179 1.930", "H -0.493 0.266 1.728", "H -1.339 0.529 0.372", "H 2.160 0.821 0.072", "H 2.020 1.642 2.231", "H 0.486 1.000 3.475", "H -1.510 2.391 -0.642", "H -0.616 -2.492 -1.271", "H -0.862 -0.590 -2.363", "H -0.714 0.541 -3.440", "H -1.769 1.127 -1.526"], "intermediate 1": ["O 2.059 -1.830 -0.596", "Ga 0.844 -0.521 -1.032", "O 1.498 1.012 -0.206", "O -0.878 -0.957 -0.232", "P -2.753 1.226 -1.361", "O 0.465 -0.369 -2.831", "O 1.428 0.734 2.458", "O -0.732 -0.898 2.415", "H -0.879 -0.930 0.774", "H 0.979 1.793 -0.452", "H -1.587 -0.244 -0.571", "H 1.828 -2.682 -0.994", "H -1.753 2.239 -1.248", "H -2.439 0.954 -2.729", "H 1.501 0.861 1.469", "H -0.397 0.067 -2.937", "H 2.241 0.274 2.715", "H 0.052 -0.297 2.527", "H -1.475 -0.432 2.830"], "saddle 2": ["O 1.711 -0.626 -0.151", "Ga 0.823 0.972 -0.517", "O 1.546 2.157 0.696", "O -1.059 0.735 -0.195", "P -2.109 -1.006 -2.401", "O 0.937 1.540 -2.272", "O 1.054 -1.519 2.282", "O -1.442 -0.446 2.206", "H -1.249 0.307 0.687", "H 1.141 3.034 0.625", "H -1.509 0.053 -1.018", "H 1.504 -1.307 -0.808", "H -1.583 -0.185 -3.445", "H -0.981 -1.880 -2.404", "H 1.663 -1.099 2.909", "H 0.279 1.074 -2.811", "H 1.348 -1.203 1.381", "H -0.535 -0.828 2.339", "H -1.539 0.225 2.899"], "the products' complex": ["O 1.016 0.987 -2.502", "Ga 0.782 0.841 -0.665", "O -1.039 1.111 -0.304", "O 1.700 2.191 0.224", "P 0.457 -0.108 3.186", "O 1.350 -0.873 -0.159", "O -0.295 -2.531 -1.608", "O -2.476 -0.733 -1.611", "H 0.697 0.192 -2.954", "H -1.222 1.082 0.647", "H 1.226 -0.996 0.797", "H 2.649 2.005 0.262", "H 1.234 0.989 3.640", "H -0.698 0.669 2.905", "H -2.670 -0.354 -2.482", "H 0.328 -1.990 -1.062", "H -1.093 -1.961 -1.671", "H 0.030 -0.505 4.480", "H -1.977 -0.017 -1.124"], "saddle 3": ["O 2.169 2.794 0.479", "Ga 1.274 1.169 0.427", "O 0.736 0.615 2.104", "O 2.437 -0.102 -0.298", "P -0.663 1.162 -0.998", "O 0.951 -2.339 -1.121", "O -1.610 -1.705 -0.597", "O -1.522 -1.093 1.922", "H 1.595 3.501 0.811", "H -0.042 0.016 2.049", "H 1.446 -1.541 -0.826", "H 2.877 0.235 -1.093", "H -0.373 1.499 -2.332", "H -1.628 2.123 -0.649", "H -0.012 -2.133 -0.958", "H -2.391 -2.085 -1.026", "H -1.304 -0.189 -0.971", "H -1.631 -1.358 0.944", "H -2.311 -0.572 2.130"], "intermediate 2": ["O 0.048 1.074 1.639", "Ga -0.620 1.631 0.024", "O -1.874 2.982 0.149", "O 0.566 2.102 -1.306", "P -1.812 -0.318 -0.944", "O 1.758 -0.890 1.012", "O 2.412 -0.016 -1.316", "O -0.192 -2.595 1.236", "H 0.726 0.354 1.479", "H -2.446 2.865 0.921", "H 2.508 -1.075 1.595", "H 1.248 1.396 -1.383", "H -2.660 -0.010 -2.025", "H -2.668 -1.046 -0.100", "H 0.584 -1.939 1.168", "H 2.182 -0.396 -0.388", "H 2.135 -0.697 -1.946", "H -0.998 -1.325 -1.488", "H -0.897 -2.096 1.673"], "saddle 4": ["O -0.436 -0.724 -1.232", "Ga -0.933 -0.040 0.402", "O 0.115 1.260 1.185", "O -1.857 -1.113 1.602", "P -2.934 1.275 -0.323", "O 1.187 -1.792 1.307", "O 2.491 1.529 -0.350", "O 2.233 -0.961 -0.917", "H 0.550 -0.864 -1.239", "H 0.926 1.414 0.653", "H 0.854 -2.688 1.158", "H -1.232 -1.716 2.033", "H -3.952 0.581 -1.004", "H -2.676 2.336 -1.210", "H 1.664 -1.544 0.444", "H 2.905 -1.459 -1.402", "H 2.310 2.035 -1.156", "H -3.668 1.926 0.686", "H 2.454 0.544 -0.636"]}, "run_times": ["search by a learned potential (OrbMol-v2) plus a model of solvation, 6 runs (8 to 19 atoms): 68 to 1,130 s each on 16 vCPUs (AMD EPYC, Intel Xeon).", "convergence of saddles, with the descents to their ends, by B3LYP-D4 in C-PCM water, in PySCF, 5 runs (19 atoms): 340 to 798 s each on 8 vCPUs (AMD EPYC).", "relaxation of the lowest candidates by B3LYP-D4 in C-PCM water, in PySCF, 5 runs (19 atoms): 24 to 290 s each on 8 vCPUs (AMD EPYC).", "vibrations by B3LYP-D4 in C-PCM water, in PySCF, 8 runs (19 atoms): 212 to 599 s each on 16 vCPUs (AMD EPYC, Intel Xeon).", "def2-TZVPD single points in PySCF, in four functionals in SMD water, and in ωB97M-V also in C-PCM and a vacuum, 15 runs (3 to 19 atoms): 18 to 452 s each on 4 vCPUs (AMD EPYC, Intel Xeon).", "relaxation of the lowest candidates by B3LYP-D4 in C-PCM water, in PySCF, 5 runs (3 to 11 atoms): 14 to 141 s each on 4 vCPUs (AMD EPYC).", "vibrations by B3LYP-D4 in C-PCM water, in PySCF, 5 runs (3 to 11 atoms): 7 to 197 s each on 4 vCPUs (AMD EPYC).", "search by a learned potential (OrbMol-v2) plus a model of solvation, 3 runs (3 to 10 atoms): 10 to 220 s each on 4 vCPUs (AMD EPYC)."]}